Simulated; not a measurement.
{"subject": "A step of wet etching: the Si–Si bond of SiH(SiH₃)₂–SiH₃, attacked in water by ClO⁻, as an oxidant, with 3 further water molecules", "context": "The cluster is a free molecule that stands for one site of silicon, with no lattice to hold it. The etchant is met in alkaline hypochlorite. Clusters and etchants are crossed systematically, so this needn't be a workable etch, and one step's rate isn't a film's etch rate.", "cluster_smiles": "[SiH3][SiH:1]([SiH3])[SiH3:2]", "etchant_smiles": "[O-:3][Cl:4]", "numbered_atoms": "1 is the centre, 2 leaves it, and 3 or an atom like it attacks, and parts from 4. Protons on N, O, S and halogens are free to move, so the names are of the starting forms.", "total_charge": -1, "method": {"search": "A learned potential (OrbMol-v2), with a correction for the solvent that we fitted to DFT, searched at random for the complexes, intermediates and saddles, with protons passing directly or by way of the other molecules. It kept only paths on which the named etchant breaks the named bond, though a water may bind the centre too, and which leave the cluster's other bonds whole. So an attack by another of the molecules, on another bond or on a capping group may be faster. Most of that search ran on a quicker network that we taught to copy the potential, which then refined the lowest. All structures are closed shells, so no path by way of radicals, or of the solid's own electrons and holes, was searched.", "structures_and_vibrations": "B3LYP-D4 in PySCF, in a C-PCM continuum of water with SMD's radii (but at least 2 Å for metals), then converged the lowest candidates, followed each saddle downhill to both its ends by relaxations in short steps, and gave the vibrations, by differences of its forces. Its basis is def2-SVP on H to F, and def2-TZVP on heavier atoms without the main groups' f functions, with diffuse functions on N, chalcogens and halogens. Every structure, vibration and energy here is from DFT or beyond. ", "energies": "Final energies are single points by PySCF, in the def2-TZVPD basis with density fitting, in SMD's continuum of water at 25 °C, with SMD18's radii for Br and I and at least 2 Å for each metal. Elements past Kr have def2's scalar-relativistic core potentials, and there is no other relativity, no spin–orbit coupling and no counterpoise correction. The second continuum is C-PCM, with 1.2 times the van der Waals radii (1.32 Å for H, and at least 2.4 Å for metals) and no surface tensions. The values in a vacuum are on the same structures. There most ions with two or more negative charges don't bind their last electrons, which only the basis holds in. CCSD(T) is a composite estimate of its basis limit in a vacuum, with ωB97M-V's solvation energy added: Hartree–Fock in quadruple zeta, MP2's correlation extrapolated from triple and quadruple zeta (both by PySCF), and Psi4's DLPNO-CCSD(T) less its local MP2 in triple zeta, with its normal cut-offs, but for a tight one on pairs and looser ones on triples. The bases are jun-cc-pV(n+d)Z for H, B to F and Al to Cl, cc-pwCVnZ for the d block, and aug-cc-pwCVnZ less its highest diffuse shell for the heavier p block, with core potentials from Cu on. The d block's outer cores and the heavier p block's d shells are correlated, and other cores are frozen. On 14 small reactions of ours, the local approximation was 0.014 eV (0.6% of their mean size) from canonical CCSD(T) on average, and at most 0.04 eV (3%), and bound every complex a little too weakly.", "charges_and_bond_orders": "Charges, Wiberg's bond orders (both in intrinsic atomic orbitals) and frontier levels are ωB97M-V's in SMD. Atoms are numbered by their lines in that point's own structure, and angles are in degrees.", "free_energies": "A free energy adds to each method's energy the zero-point and thermal terms of a rigid rotor and harmonic oscillator, with Grimme's free-rotor entropy for soft modes, at 1 mol/L. Each state is the lowest arrangement that was found for it, with no symmetry number or entropy of conformers, so values are for one bond. Changes of conformer and of hydrogen bonds, the moves of protons away from an intermediate's centre or within the reactants' and products' complexes, and a metal's uptake of water are all taken to be fast.", "barriers_and_rates": "The barrier is the largest rise in free energy along the path, from the separate reactants, their complex, or any intermediate that is reached before that rise's top. B3LYP-D4, with estimated thermal terms, judges which minima off the path are so reached. But where such a minimum seemed deep enough to raise the barrier, and its way in lay within about 30 kJ/mol of that top, ωB97M-V at 25 °C settles it for all methods. Every method's barrier is along the path that is lowest by ωB97M-V, which needn't be its own lowest. Rates are Eyring's, with no tunnelling or recrossing. The continuum is that of pure water at 25 °C at every temperature, which is a rough stand-in for a hot or concentrated bath, and its own entropy is counted in the energy. Bringing molecules together costs a gas's entropy here, so a barrier from the separate reactants probably grows too fast with temperature, by roughly 15 kJ/mol in 100 K, and these rates give no reliable activation energy."}, "known_errors": "These calculations missed their check against measurements, in every method. On 31 measured rates of molecules in water, ωB97M-V's barriers are 13 kJ/mol (17%) off on average, which is over a hundredfold in rate. It orders 49 of 53 clearly different pairs of molecules' rates rightly, but its differences are about as far off as the measured ones are large. Against 19 etch rates of Si, Ge and their compounds, each taken as one site's barrier, it's 27 kJ/mol (30%) off, and orders only 16 of 21 clear pairs rightly, so it doesn't predict selectivities. Its 22 activation energies are 30 kJ/mol (51%) too low on average. No molecule tested an oxidation, fluoride's attack on Si, or any bond of Si or Ge but Si–O, and nothing tested HfO₂, ZrO₂, a low-k film or any III–V compound but AlN. For Si–Si and Si–H bonds, ωB97M-V's barriers are 4 kJ/mol (5%) off on average against five etch rates of silicon, in baths with no oxidant. The products' complex is the lowest oxidised form that was found, which may lie further steps beyond the last saddle. The search sought only the transfer of the oxidant's O, and not of its Cl, which may be much faster. In our own tests, three new searches in place of the one, with an earlier and less thorough way of following them up, moved 102 barriers by 4 kJ/mol (6%) on average, 13 of them by over 10, and by at most 26. Converging and vibrating the structures again in a triple-zeta basis on every atom moved 21 smaller cases' barriers by 1.2 kJ/mol (1.4%) on average, and by at most 4. The forces leave out the grid's response. Adding it, on a finer grid, moved 34 structures' free energies by 0.3 kJ/mol on average (0.4% of a typical barrier), and by at most 3.", "separate_reactants": {"about": "The zero of every level is the cluster alone at 1 mol/L, and the etchant together with its waters at 1 mol/L, each in the continuum.", "cluster": {"centre": "Si2", "centre's_charge": -0.0, "centre's_neighbours": [{"atoms": "Si2–Si4", "group": "SiH₃, which leaves", "length_ang": 2.346, "bond_order": 1.0, "charge": 0.41}, {"atoms": "Si2–Si1", "group": "SiH₃", "length_ang": 2.346, "bond_order": 1.0, "charge": 0.41, "angle_from_the_leaving_atom": 110}, {"atoms": "Si2–Si3", "group": "SiH₃", "length_ang": 2.346, "bond_order": 1.0, "charge": 0.41, "angle_from_the_leaving_atom": 110}, {"atoms": "Si2–H8", "group": "H", "length_ang": 1.491, "bond_order": 0.96, "charge": -0.09, "angle_from_the_leaving_atom": 109}], "highest_filled_eV": -9.767, "lowest_empty_eV": 1.078}, "etchant_with_its_waters": {"molecules": "OCl⁻ + 3 H₂O", "highest_filled_eV": -9.177, "imaginary_modes_counted_as_real_per_cm": ["35i"]}}, "mechanism": "oxidation in one step", "lowest_path_found": [{"point": "the reactants' complex", "molecules": "Si₄H₁₀ + OCl⁻ + 3 H₂O", "free_energy_at_25_C_kJ_per_mol": {"ωB97M-V": 36.9, "PBE0-D3(BJ)": 42.1, "r²SCAN-D4": 37.8, "LC-ωPBE-D3(BJ)": 42.2, "CCSD(T)": 43.1, "ωB97M-V in C-PCM": 36.8}, "energy_without_thermal_terms_by_ωB97M-V_kJ_per_mol": -33.0, "centre": "Si2", "centre's_charge": 0.01, "centre's_neighbours": [{"atoms": "Si2–Si4", "group": "SiH₃, which leaves", "length_ang": 2.343, "bond_order": 1.0, "charge": 0.41}, {"atoms": "Si2–Si1", "group": "SiH₃", "length_ang": 2.341, "bond_order": 1.0, "charge": 0.42, "angle_from_the_leaving_atom": 111}, {"atoms": "Si2–Si3", "group": "SiH₃", "length_ang": 2.341, "bond_order": 1.0, "charge": 0.42, "angle_from_the_leaving_atom": 111}, {"atoms": "Si2–H13", "group": "H", "length_ang": 1.498, "bond_order": 0.94, "charge": -0.12, "angle_from_the_leaving_atom": 105}]}, {"point": "saddle 1", "what": "Between the two ends of its descents, Si2–O5 forms, Si4–O5 forms, Si2–Si4 breaks and O5–Cl6 breaks.", "unstable_mode_per_cm": "318i", "that_mode_mostly_changes": ["O5–Cl6", "Si2–O5", "Si4–O5"], "free_energy_at_25_C_kJ_per_mol": {"ωB97M-V": 55.6, "PBE0-D3(BJ)": 52.1, "r²SCAN-D4": 31.4, "LC-ωPBE-D3(BJ)": 77.2, "CCSD(T)": 56.3, "ωB97M-V in C-PCM": 57.0}, "energy_without_thermal_terms_by_ωB97M-V_kJ_per_mol": -5.9, "centre": "Si2", "centre's_charge": -0.03, "centre's_neighbours": [{"atoms": "Si2–Si4", "group": "SiH₃(O), which leaves", "length_ang": 2.436, "bond_order": 0.78, "charge": 0.6}, {"atoms": "Si2–Si1", "group": "SiH₃", "length_ang": 2.345, "bond_order": 0.99, "charge": 0.39, "angle_from_the_leaving_atom": 127}, {"atoms": "Si2–Si3", "group": "SiH₃", "length_ang": 2.349, "bond_order": 0.99, "charge": 0.4, "angle_from_the_leaving_atom": 104}, {"atoms": "Si2–O5", "group": "O(Cl)(Si)", "length_ang": 2.702, "bond_order": 0.11, "charge": -0.69, "hydrogen_bonds_accepted": 2, "angle_from_the_leaving_atom": 42}, {"atoms": "Si2–H13", "group": "H", "length_ang": 1.498, "bond_order": 0.94, "charge": -0.11, "angle_from_the_leaving_atom": 104}], "other_changing_bonds": [{"atoms": "Si4–O5", "length_ang": 1.854, "bond_order": 0.4}, {"atoms": "O5–Cl6", "length_ang": 1.849, "bond_order": 0.85}], "other_imaginary_modes_counted_as_real_per_cm": ["14i"]}, {"point": "the products' complex", "molecules": "Si₄H₁₀O + Cl⁻ + 3 H₂O", "free_energy_at_25_C_kJ_per_mol": {"ωB97M-V": -444.7, "PBE0-D3(BJ)": -413.9, "r²SCAN-D4": -424.5, "LC-ωPBE-D3(BJ)": -431.2, "CCSD(T)": -439.7, "ωB97M-V in C-PCM": -449.8}, "energy_without_thermal_terms_by_ωB97M-V_kJ_per_mol": -515.8, "centre": "Si2", "centre's_charge": 0.65, "centre's_neighbours": [{"atoms": "Si2–Si4", "group": "SiH₃(O), which leaves", "length_ang": 3.132, "bond_order": 0, "charge": 1.02}, {"atoms": "Si2–Si1", "group": "SiH₃", "length_ang": 2.351, "bond_order": 0.96, "charge": 0.36}, {"atoms": "Si2–Si3", "group": "SiH₃", "length_ang": 2.351, "bond_order": 0.96, "charge": 0.36}, {"atoms": "Si2–O5", "group": "O(Si)", "length_ang": 1.684, "bond_order": 0.66, "charge": -1.02, "hydrogen_bonds_accepted": 0}, {"atoms": "Si2–H13", "group": "H", "length_ang": 1.479, "bond_order": 0.93, "charge": -0.14}]}], "barrier": {"at_25_C_kJ_per_mol": {"ωB97M-V": 55.6, "PBE0-D3(BJ)": 52.1, "r²SCAN-D4": 37.8, "LC-ωPBE-D3(BJ)": 77.2, "CCSD(T)": 56.3, "ωB97M-V in C-PCM": 57.0}, "range_over_the_methods_kJ_per_mol": 39.4, "that_range_as_percent_of_ωB97M-V's_barrier": 71, "by_ωB97M-V_it_runs": "from the separate reactants to saddle 1", "its_parts_by_ωB97M-V_kJ_per_mol": {"energy_in_a_vacuum": -56.0, "the_continuum": 50.1, "zero_point_energy": 6.6, "thermal_enthalpy": 0.7, "minus_T_times_entropy": 54.2}, "the_same_rise_by_the_structures'_B3LYP-D4_kJ_per_mol": 60.5}, "rates": [{"celsius": 25, "barrier_by_ωB97M-V_kJ_per_mol": 55.6, "log10_of_the_rate_per_second_with_1_mol_per_L_of_etchant": {"ωB97M-V": 3.0, "PBE0-D3(BJ)": 3.7, "r²SCAN-D4": 6.2, "LC-ωPBE-D3(BJ)": -0.7, "CCSD(T)": 2.9, "ωB97M-V in C-PCM": 2.8}, "log10_of_the_dilute_rate_constant_from_the_separate_reactants_by_ωB97M-V_L_per_mol_s": 3.0}, {"celsius": 80, "barrier_by_ωB97M-V_kJ_per_mol": 65.4, "log10_of_the_rate_per_second_with_1_mol_per_L_of_etchant": {"ωB97M-V": 3.2, "PBE0-D3(BJ)": 3.7, "r²SCAN-D4": 5.7, "LC-ωPBE-D3(BJ)": 0.0, "CCSD(T)": 3.1, "ωB97M-V in C-PCM": 3.0}}], "another_path": {"mechanism": "oxidation in several steps", "points": ["the reactants' complex", {"point": "saddle 2", "what": "Between the two ends of its descents, Si4–O5 forms.", "unstable_mode_per_cm": "14i", "that_mode_mostly_changes": ["Si4–O5"], "free_energy_at_25_C_kJ_per_mol": {"ωB97M-V": 48.3, "PBE0-D3(BJ)": 50.3, "r²SCAN-D4": 47.4, "LC-ωPBE-D3(BJ)": 52.6, "CCSD(T)": 51.5, "ωB97M-V in C-PCM": 46.7}, "energy_without_thermal_terms_by_ωB97M-V_kJ_per_mol": -13.4, "centre": "Si2", "centre's_charge": 0.01, "centre's_neighbours": [{"atoms": "Si2–Si4", "group": "SiH₃, which leaves", "length_ang": 2.343, "bond_order": 1.0, "charge": 0.41}, {"atoms": "Si2–Si1", "group": "SiH₃", "length_ang": 2.346, "bond_order": 1.0, "charge": 0.41, "angle_from_the_leaving_atom": 109}, {"atoms": "Si2–Si3", "group": "SiH₃", "length_ang": 2.346, "bond_order": 1.0, "charge": 0.41, "angle_from_the_leaving_atom": 108}, {"atoms": "Si2–H13", "group": "H", "length_ang": 1.484, "bond_order": 0.96, "charge": -0.09, "angle_from_the_leaving_atom": 113}], "other_changing_bonds": [{"atoms": "Si4–O5", "length_ang": 3.23, "bond_order": 0}], "other_imaginary_modes_counted_as_real_per_cm": ["26i", "1i"]}, {"point": "intermediate 1", "what": "an intermediate with the bond whole", "molecules": "Si₄H₁₀OCl⁻ + 3 H₂O", "free_energy_at_25_C_kJ_per_mol": {"ωB97M-V": 40.3, "PBE0-D3(BJ)": 43.1, "r²SCAN-D4": 37.1, "LC-ωPBE-D3(BJ)": 49.2, "CCSD(T)": 45.9, "ωB97M-V in C-PCM": 38.6}, "energy_without_thermal_terms_by_ωB97M-V_kJ_per_mol": -30.2, "centre": "Si2", "centre's_charge": -0.03, "centre's_neighbours": [{"atoms": "Si2–Si4", "group": "SiH₃(O), which leaves", "length_ang": 2.361, "bond_order": 0.93, "charge": 0.51}, {"atoms": "Si2–Si1", "group": "SiH₃", "length_ang": 2.344, "bond_order": 1.0, "charge": 0.4, "angle_from_the_leaving_atom": 108}, {"atoms": "Si2–Si3", "group": "SiH₃", "length_ang": 2.344, "bond_order": 1.0, "charge": 0.4, "angle_from_the_leaving_atom": 107}, {"atoms": "Si2–H13", "group": "H", "length_ang": 1.49, "bond_order": 0.94, "charge": -0.11, "angle_from_the_leaving_atom": 119}]}, {"point": "saddle 3", "what": "Between the two ends of its descents, Si2–O5 forms, Si2–Si4 breaks and O5–Cl6 breaks.", "unstable_mode_per_cm": "324i", "that_mode_mostly_changes": ["O5–Cl6", "Si2–O5", "Si4–O5"], "free_energy_at_25_C_kJ_per_mol": {"ωB97M-V": 56.1, "PBE0-D3(BJ)": 49.9, "r²SCAN-D4": 28.7, "LC-ωPBE-D3(BJ)": 77.9, "CCSD(T)": 56.0, "ωB97M-V in C-PCM": 53.5}, "energy_without_thermal_terms_by_ωB97M-V_kJ_per_mol": -12.3, "centre": "Si2", "centre's_charge": -0.04, "centre's_neighbours": [{"atoms": "Si2–Si4", "group": "SiH₃(O), which leaves", "length_ang": 2.428, "bond_order": 0.78, "charge": 0.61}, {"atoms": "Si2–Si1", "group": "SiH₃", "length_ang": 2.344, "bond_order": 0.99, "charge": 0.4, "angle_from_the_leaving_atom": 106}, {"atoms": "Si2–Si3", "group": "SiH₃", "length_ang": 2.344, "bond_order": 1.0, "charge": 0.4, "angle_from_the_leaving_atom": 105}, {"atoms": "Si2–O5", "group": "O(Cl)(Si)", "length_ang": 2.702, "bond_order": 0.11, "charge": -0.69, "hydrogen_bonds_accepted": 2, "angle_from_the_leaving_atom": 42}, {"atoms": "Si2–H13", "group": "H", "length_ang": 1.491, "bond_order": 0.94, "charge": -0.12, "angle_from_the_leaving_atom": 123}], "other_changing_bonds": [{"atoms": "Si4–O5", "length_ang": 1.84, "bond_order": 0.41}, {"atoms": "O5–Cl6", "length_ang": 1.851, "bond_order": 0.85}]}, "the products' complex"], "barrier_at_25_C_kJ_per_mol": {"ωB97M-V": 56.1, "PBE0-D3(BJ)": 50.3, "r²SCAN-D4": 47.4, "LC-ωPBE-D3(BJ)": 77.9, "CCSD(T)": 56.0, "ωB97M-V in C-PCM": 53.5}}, "net_reaction": {"about": "That bond's reaction with the neutral reagent, between separate molecules in the continuum with no explicit water, each at 1 mol/L but for water, which is pure. The path's own products may differ from these, as by taking up water. Against eight measured equilibria, ωB97M-V's net reactions are 28 kJ/mol (109%) too favourable for the four in which HF replaces a borate's OH, and 6 (47%) off on average for the rest.", "smiles": "OCl + [SiH3][SiH]([SiH3])[SiH3] >> Cl + [SiH3]O[SiH]([SiH3])[SiH3]", "free_energy_at_25_C_kJ_per_mol": {"ωB97M-V": -393.1, "PBE0-D3(BJ)": -368.1, "r²SCAN-D4": -383.0, "LC-ωPBE-D3(BJ)": -386.4, "CCSD(T)": -395.2, "ωB97M-V in C-PCM": -398.0}, "energy_without_thermal_terms_by_ωB97M-V_kJ_per_mol": -397.0}, "other_saddles_or_held_points": {"about": "These are the structures' own B3LYP-D4 energies, with no thermal terms, above the reactants' complex. None is on the paths above.", "list": [{"between": ["the products' complex", "an adduct"], "is_a_saddle": true, "energy_kJ_per_mol": 27.6, "changing_bonds_ang": ["Si–Si 2.40", "Si–O 1.84", "Si–O 2.66", "O–Cl 1.83"]}, {"between": ["the reactants' complex", "an adduct"], "is_a_saddle": true, "energy_kJ_per_mol": 30.7, "changing_bonds_ang": ["Si–O 2.35"]}]}, "starts_in_the_search": 8547, "doubts": ["Some of these results are doubtful; see the notes after them."], "series": ["Si–SiH₃, with H or SiH₃ on the centre, in which what changes is the number of SiH₃ groups on the centre", "SiH–SiH₃, with SiH₃ or GeH₃ on the centre, in which what changes is the number of GeH₃ groups on the centre", "MH with three M′H₃ groups, one of which leaves, in which what changes is the elements M and M′", "SiH–SiH₃, with SiH₃ or OSiH₃ on the centre, in which what changes is the number of OSiH₃ groups on the centre", "SiH(SiH₃)₂–SiH₃ with each etchant"], "structures_ang": {"the separate cluster": ["Si -0.854 -2.035 -0.219", "Si -0.554 0.232 0.304", "Si -0.176 1.452 -1.663", "Si 1.281 0.477 1.745", "H 0.366 -2.557 -0.890", "H -1.093 -2.835 1.012", "H -2.010 -2.222 -1.136", "H -1.780 0.748 0.977", "H 1.048 0.942 -2.337", "H 0.017 2.896 -1.365", "H -1.322 1.314 -2.602", "H 1.491 1.907 2.096", "H 1.077 -0.292 3.001", "H 2.510 -0.028 1.078"], "the reactants' complex": ["Si -2.109 -1.612 -1.066", "Si -1.224 -1.347 1.085", "Si -1.776 0.710 2.057", "Si 1.094 -1.687 1.106", "O -0.418 0.991 -0.685", "Cl -1.393 2.108 -1.518", "O 1.236 0.041 -2.497", "O 3.352 1.430 -1.305", "O 1.435 2.482 0.448", "H -3.065 -0.534 -1.420", "H -2.863 -2.899 -1.135", "H -1.050 -1.687 -2.104", "H -1.784 -2.437 1.946", "H -2.733 1.489 1.234", "H -0.574 1.537 2.334", "H -2.436 0.474 3.376", "H 1.455 -2.902 0.323", "H 1.564 -1.898 2.504", "H 1.839 -0.537 0.542", "H 1.202 -0.925 -2.444", "H 0.566 0.363 -1.812", "H 2.710 0.865 -1.791", "H 2.786 1.846 -0.616", "H 1.488 2.218 1.378", "H 0.698 1.910 0.060"], "saddle 1": ["Si -0.632 2.277 0.406", "Si -1.035 -0.028 0.255", "Si -2.017 -0.701 2.280", "Si 0.587 -1.778 -0.237", "O 1.626 -0.244 -0.157", "Cl 3.451 -0.433 -0.385", "O -0.995 -0.357 -3.754", "O 1.250 0.889 -2.709", "O 1.894 0.339 2.621", "H -0.091 2.829 -0.866", "H -1.886 3.024 0.712", "H 0.343 2.585 1.485", "H -2.092 -0.206 -0.792", "H -2.222 -2.175 2.316", "H -3.343 -0.055 2.490", "H -1.153 -0.334 3.433", "H 1.113 -2.165 -1.581", "H 1.296 -2.466 0.883", "H -0.647 -2.704 -0.270", "H -0.214 0.093 -3.352", "H -1.629 -0.439 -3.026", "H 1.394 0.565 -1.791", "H 2.119 -0.526 2.994", "H 1.793 0.169 1.660", "H 1.088 1.840 -2.614"], "the products' complex": ["Si -1.758 0.566 1.674", "Si -0.281 -0.645 0.304", "Si -1.222 -1.212 -1.775", "Si -0.684 -3.456 1.625", "O 0.059 -2.089 1.101", "Cl -0.780 2.098 -1.193", "O 3.492 2.008 -0.483", "O 1.308 3.147 0.903", "O 1.867 1.331 -2.695", "H -2.102 -0.283 2.856", "H -3.036 0.887 0.989", "H -1.166 1.822 2.203", "H 1.041 0.005 0.175", "H -1.375 -2.698 -1.828", "H -0.366 -0.825 -2.927", "H -2.576 -0.632 -1.964", "H -0.437 -3.625 3.078", "H -0.140 -4.630 0.899", "H -2.149 -3.373 1.386", "H 3.001 1.718 -1.283", "H 2.791 2.403 0.080", "H 0.608 2.834 0.281", "H 1.091 2.717 1.745", "H 1.808 0.382 -2.883", "H 1.005 1.550 -2.268"], "saddle 2": ["Si 1.786 -2.683 -0.466", "Si 1.640 -0.402 -0.996", "Si 3.378 0.121 -2.482", "Si 1.941 0.844 0.966", "O -1.181 1.567 0.561", "Cl -1.151 2.507 -0.854", "O -3.444 1.978 1.786", "O -1.969 -0.939 0.091", "O -4.537 -0.474 1.298", "H 0.747 -3.076 0.523", "H 3.121 -2.976 0.123", "H 1.620 -3.529 -1.679", "H 0.340 -0.131 -1.658", "H 4.691 -0.181 -1.853", "H 3.271 -0.672 -3.737", "H 3.360 1.564 -2.845", "H 1.091 0.371 2.087", "H 3.360 0.627 1.377", "H 1.764 2.301 0.756", "H -4.210 0.436 1.521", "H -2.563 1.874 1.288", "H -2.865 -0.910 0.483", "H -1.632 -0.005 0.210", "H -4.651 -0.916 2.153", "H -3.909 2.706 1.347"], "intermediate 1": ["Si 1.059 -3.114 0.198", "Si -0.038 -1.048 0.345", "Si -1.981 -1.358 1.620", "Si 1.341 0.434 1.560", "O 0.866 1.752 0.041", "Cl 1.556 3.321 0.194", "O -1.349 1.766 -3.102", "O -1.756 2.368 -0.373", "O 1.372 1.176 -2.566", "H 1.331 -3.655 1.557", "H 0.239 -4.119 -0.534", "H 2.362 -2.992 -0.511", "H -0.474 -0.659 -1.026", "H -2.819 -2.484 1.123", "H -2.819 -0.126 1.593", "H -1.633 -1.641 3.038", "H 0.749 1.449 2.477", "H 1.598 -0.645 2.632", "H 2.766 0.653 1.181", "H -0.399 1.526 -3.021", "H -1.606 1.969 -2.177", "H -0.826 2.104 -0.147", "H -2.322 1.771 0.140", "H 1.548 0.227 -2.648", "H 1.233 1.325 -1.594"], "saddle 3": ["Si 1.072 -2.962 0.071", "Si -0.150 -0.980 0.338", "Si -1.973 -1.373 1.758", "Si 1.293 0.512 1.598", "O 0.820 1.535 0.143", "Cl 1.494 3.256 0.056", "O -1.131 1.935 -3.162", "O -1.789 2.358 -0.435", "O 1.462 0.974 -2.512", "H 1.573 -3.458 1.380", "H 0.242 -4.040 -0.537", "H 2.248 -2.747 -0.817", "H -0.721 -0.639 -0.998", "H -2.800 -2.528 1.311", "H -2.859 -0.177 1.803", "H -1.512 -1.654 3.144", "H 0.780 1.503 2.593", "H 1.387 -0.673 2.586", "H 2.762 0.636 1.351", "H -0.227 1.576 -3.027", "H -1.455 2.087 -2.248", "H -0.912 2.021 -0.138", "H -2.437 1.742 -0.061", "H 1.542 0.018 -2.650", "H 1.291 1.080 -1.547"]}, "notes_on_the_results": {"doubts": ["For saddle 2: the surface is so flat that the vibrations don't confirm it as a saddle."]}, "run_times": ["search by a learned potential (OrbMol-v2) plus a model of solvation (25 atoms): 863 s on 32 vCPUs (Intel Xeon).", "convergence of saddles, with the descents to their ends, by B3LYP-D4 in C-PCM water, in PySCF, 5 runs (25 atoms): 600 to 869 s each on 8 vCPUs (AMD EPYC, Intel Xeon).", "relaxation of the lowest candidates by B3LYP-D4 in C-PCM water, in PySCF, 3 runs (25 atoms): 430 to 493 s each on 8 vCPUs (AMD EPYC, Intel Xeon).", "vibrations by B3LYP-D4 in C-PCM water, in PySCF, 8 runs (14 to 25 atoms): 98 to 979 s each on 16 vCPUs (AMD EPYC, Intel Xeon).", "def2-TZVPD single points in PySCF, in four functionals in SMD water, and in ωB97M-V also in C-PCM and a vacuum, 13 runs (2 to 25 atoms): 9 to 965 s each on 4 vCPUs (AMD EPYC, Intel Xeon).", "search by a learned potential (OrbMol-v2) plus a model of solvation, 3 runs (11 to 15 atoms): 27 to 164 s each on 16 vCPUs (AMD EPYC).", "relaxation of the lowest candidates by B3LYP-D4 in C-PCM water, in PySCF, 5 runs (2 to 15 atoms): 16 to 197 s each on 4 vCPUs (AMD EPYC, Intel Xeon).", "vibrations by B3LYP-D4 in C-PCM water, in PySCF, 3 runs (2 to 11 atoms): 7 to 135 s each on 4 vCPUs (AMD EPYC).", "search by a learned potential (OrbMol-v2) plus a model of solvation, 2 runs (2 to 3 atoms): 9 to 51 s each on 4 vCPUs (AMD EPYC)."]}